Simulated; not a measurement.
{"formula": "RbCu2VS4", "space_group": "Ama2", "property": "relaxed structure and ground state", "method": {"name": "r²SCAN", "program": "dft", "in_general": "The crystal is relaxed with density functional theory in a plane-wave PAW code, using r²SCAN, a meta-GGA functional, with spin. DFT starts from a learned potential's guess (PET-MAD or PET-OMat) where that lies near the starting structure, and from the starting structure too where the guess goes far. A few collinear magnetic orders are tried wherever a moment survives, and the relaxation keeps the starting symmetry unless such an order lowers it. All this is at 0 K, for perfectly ordered crystals, without zero-point energy, spin–orbit coupling, a Hubbard U or long-range dispersion forces."}, "structure": {"cell": {"a": 7.404, "b": 18.397, "c": 5.391}, "sites": [["Rb", "4b", 0.25, 0.1826, 0], ["Cu", "4a", 0, 0, 0.2629], ["Cu", "4b", 0.25, 0.396, 0.2464], ["V", "4b", 0.25, 0.3934, 0.7468], ["S", "4b", 0.25, 0.2991, 0.5096], ["S", "4b", 0.25, 0.4927, 0.5137], ["S", "8c", 0.0095, 0.3942, 0.9814]], "relaxed_in": "r²SCAN", "starting_structure": "a measured one from the Crystallography Open Database", "before_relaxation": {"space_group": "Ama2", "cell": {"a": 7.382, "b": 18.187, "c": 5.413}, "sites": [["Rb", "4b", 0.25, 0.1822, 0], ["Cu", "4a", 0, 0, 0.2703], ["Cu", "4b", 0.25, 0.3943, 0.2479], ["V", "4b", 0.25, 0.3911, 0.7486], ["S", "4b", 0.25, 0.296, 0.5118], ["S", "4b", 0.25, 0.4924, 0.5159], ["S", "8c", 0.0076, 0.3908, 0.9807]]}}, "values": {"volume_Å3_per_atom": 22.95, "density_g_per_cm3": 3.54, "formation_energy_eV_per_atom": -0.987, "cohesive_energy_eV_per_atom": 4.11, "band_gap_eV": 1.28, "least_direct_gap_eV": 1.39, "magnetic_order": "none"}, "measured": ["Measured at an unlisted temperature: a = 7.382 Å, b = 18.187 Å and c = 5.413 Å (Tillinski et al., Acta Crystallographica C, 2001; COD 2011900). The relaxed volume is 1.0% larger. In the measured cell, the relaxed fractional coordinates put every atom within 0.07 Å of its measured place."], "notes_on_the_results": {"notes": ["Relaxed RbCu₂VS₄: space group Ama2, 16 atoms in the primitive cell, 22.95 Å³ per atom, 3.54 g/cm³", "Neighbours: Rb has 9 S at 3.40 to 3.72 Å [2 more S at 4.28 Å]. Cu1 and Cu2 have 4 S at 2.28 to 2.29 Å and 2 V at 2.69 to 2.70 Å [CuS₄ tetrahedron, angles 102 to 118°]. V has 4 S (1 at 2.15, 2 at 2.18 and 1 at 2.22 Å) and 4 Cu (1 at 2.69 and 3 at 2.70 Å) [VS₄ tetrahedron]. S1 has 1 V at 2.15 Å, 1 Cu at 2.28 Å (V–S–Cu 75°) and 4 Rb (1 at 3.40, 1 at 3.49 and 2 at 3.72 Å). S2 has 1 V at 2.22 Å, 3 Cu at 2.29 Å and 1 Rb at 3.49 Å. S3 has 1 V at 2.18 Å, 2 Cu at 2.28 Å and 2 Rb at 3.52 and 3.67 Å. The shortest Cu–Cu distance is 3.70 Å.", "Formation energy: −0.987 eV per atom, from bcc Rb (space group Im-3m), fcc Cu (space group Fm-3m), bcc V (space group Im-3m) and orthorhombic S₈ (space group Fddd).", "Magnetism: no moments survive from a start with parallel spins.", "Band gap (r²SCAN): 1.28 eV, indirect, from the zone-boundary point k = (0, 0.5, 0.5) to Γ. The least direct gap is 1.39 eV, at the zone-boundary point k = (0, 0.5, 0.5). Here k is in the reciprocal axes of the conventional cell."]}, "run_times": {"this_calculation": ["r²SCAN single point, 2 runs (16 atoms): 35 s (36 k-points, spin-polarised) and 45 s (135 k-points) on 4 vCPUs (Intel Xeon).", "r²SCAN relaxation (16 atoms, 36 k-points, 5 steps): 8 s on 16 vCPUs (AMD EPYC).", "r²SCAN single point with band energies, 2 runs (16 atoms, 36 k-points): 9 s (bands at 44 k-points) and 21 s (bands at 50 k-points) on 16 vCPUs.", "Together these used 15 vCPU-minutes."]}}